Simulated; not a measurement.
{"formula": "Zr6ON", "space_group": "R32", "property": "relaxed structure and formation energy", "method": {"name": "r²SCAN", "program": "dft", "known_error": "On compounds other than oxides and halides in our tests, it missed measured formation enthalpies by 0.06 eV per atom and volumes by 1.6% on average. Its competing phases and elements may have used one too. Put on one zero, their energies agreed within 0.13 meV per atom in nine of ten, but about one magnetic run in fifty ended in another state."}, "notes": ["A learned potential took the relaxation's first steps, and DFT finished it. No distortion of lower symmetry was looked for, except any that an order of spins or orbitals brings, so the crystal may be unstable against one.", "The hull is built from a list of measured and predicted phases of these elements, in the same method. Most of those were relaxed by a learned potential and then loosely by DFT, which in a few left the potential's cell as it was.", "In our tests the cohesive energies of 22 transition metals missed by 0.4 eV per atom on average, and a compound carries its elements' errors in proportion.", "The states at the Fermi level are averaged over about 0.1 eV.", "A label such as Zr1 counts that element's sites, in the structure's order.", "The formation energy is relative to ω-Zr (lower in r²SCAN than its usual form), O₂ molecules and N₂ molecules."], "values": {"formation_energy_eV_per_atom": -1.277, "energy_above_hull_meV_per_atom": 6, "cohesive_energy_eV_per_atom": 6.5, "band_gap_eV": 0.0, "states_at_fermi_level_per_eV_per_atom": 0.72, "unenhanced_sommerfeld_coefficient_mJ_per_K2_per_mol_of_atoms": 1.7, "density_g_per_cm3": 6.61, "volume_Å3_per_atom": 18.13, "magnetic_order": "none", "dimensions_of_bonding": 3, "is_polar": false, "nearest_neighbours_Å": {"Zr–N": 2.25, "Zr–O": 2.27}, "neighbours": {"Zr1": "2 O at 2.27 Å (133° apart) and 12 Zr at 3.17 to 3.34 Å", "Zr2": "2 N at 2.27 Å (136° apart) and 12 Zr at 3.18 to 3.42 Å", "Zr3": "1 N at 2.25 Å, 1 O at 2.29 Å (N–Zr–O 135°) and 12 Zr at 3.17 to 3.38 Å", "O": "6 Zr (3 at 2.27 and 3 at 2.29 Å) [OZr₆ octahedron]", "N": "6 Zr (3 at 2.25 and 3 at 2.27 Å) [NZr₆ octahedron]"}, "lowest_mixture_of_other_formulas": [{"formula": "Zr2N", "space_group": "P4_2/mnm", "share_of_atoms": 0.375, "formation_energy_eV_per_atom": -1.38, "structure_is_from": "the Materials Project"}, {"formula": "Zr3O", "space_group": "R-3c", "share_of_atoms": 0.333, "formation_energy_eV_per_atom": -1.52, "structure_is_from": "the Materials Project"}, {"formula": "Zr6O", "space_group": "P-31c", "share_of_atoms": 0.292, "formation_energy_eV_per_atom": -0.875, "structure_is_by_analogy": true}], "energy_above_that_mixture_meV_per_atom": 3}, "structure": {"cell": {"a": 5.656, "c": 31.4}, "sites": [["Zr", "9d", 0.3411, 0, 0], ["Zr", "9e", 0.3487, 0, 0.5], ["Zr", "18f", 0.0031, 0.6561, 0.9164], ["O", "6c", 0, 0, 0.3746], ["N", "6c", 0, 0, 0.2087]], "relaxed_in": "r²SCAN", "before_relaxation": {"source": "a calculated one, made by putting other elements into a structure from the Materials Project or the Crystallography Open Database and relaxing it with the learned potential PET-OMat", "space_group": "R32", "cell": {"a": 5.655, "c": 31.415}, "sites": [["Zr", "9d", 0.3412, 0, 0], ["Zr", "9e", 0.3461, 0, 0.5], ["Zr", "18f", 0.0038, 0.657, 0.9165], ["O", "6c", 0, 0, 0.3744], ["N", "6c", 0, 0, 0.2087]]}}, "notes_on_the_results": {"notes": ["The crystal lies 6 meV per atom above another structure of this formula, one from Alexandria in space group P-31c. That structure has a formation energy of −1.283 eV per atom and 18.1 Å³ per atom, and is listed with 16 atoms in its primitive cell. On its own mesh of k-points, that structure's gap is zero in r²SCAN.", "No lower state came from starting with parallel or opposed spins."]}, "run_times": {"relaxation_and_ground_state": ["r²SCAN single point, 2 runs (16 atoms): 19 s (32 k-points, spin-polarised) and 20 s (196 k-points, light settings) on 4 vCPUs (AMD EPYC).", "r²SCAN single point, 10 runs (16 atoms): from 12 s to 35 s (both of those: 196 k-points, spin-polarised, light settings) on 16 vCPUs (AMD EPYC), summing to 3.4 min.", "r²SCAN relaxation (16 atoms, 196 k-points, 5 steps): 16 s on 16 vCPUs (AMD EPYC).", "r²SCAN single point with band energies (16 atoms, 196 k-points, bands at 98 k-points): 23 s on 16 vCPUs (AMD EPYC).", "Together these used 67 vCPU-minutes."]}}